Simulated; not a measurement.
{"formula": "La5Co2Ge", "space_group": "I4/mcm", "property": "relaxed structure and formation energy", "method": {"name": "r²SCAN", "program": "dft", "known_error": "On magnetic metals in our tests, it missed measured formation enthalpies by 0.08 eV per atom and volumes by 2% on average. Its competing phases and elements may have used any of our builds. Put on one zero, their energies agreed within 0.13 meV per atom in nine of ten, but about one magnetic run in fifty ended in another state."}, "notes": ["A learned potential took the relaxation's first steps, and DFT finished it. No distortion of lower symmetry was looked for, except any that an order of spins or orbitals brings, so the crystal may be unstable against one.", "The hull is built from a list of measured and predicted phases of these elements, in the same method. Most of those were relaxed by a learned potential and then loosely by DFT, which in a few left the potential's cell as it was.", "In our tests the cohesive energies of 22 transition metals missed by 0.4 eV per atom on average, and a compound carries its elements' errors in proportion.", "The states at the Fermi level are averaged over about 0.1 eV.", "A label such as La1 counts that element's sites, in the structure's order.", "The formation energy is relative to double hcp La, ferromagnetic fcc Co (lower in r²SCAN than its usual form) and diamond Ge.", "Our list of phases has no other structure of this formula, so none was compared.", "r²SCAN puts the magnetic metals Cr, Fe and Co too low in energy beside many of their compounds, so one that has been made can seem unstable, most of all where that element is among its competing phases. In our tests, the formation energies of CoSb, Co₂P, Zr₂Co, HfCo₂, FeGe, FeSi and Cr₃Si lay about 0.1 to 0.2 eV per atom above measured ones, but those of Pt's alloys with Cr or Fe (CrPt₃, FePt, FePt₃ and Fe₃Pt) lay about as far below.", "r²SCAN can give a metal moments that are too large, or that the real one lacks, and can choose the wrong order."], "structure": {"cell": {"a": 7.966, "c": 13.36}, "sites": [["La", "4c", 0, 0, 0], ["La", "16l", 0.1625, 0.6625, 0.1387], ["Co", "8h", 0.3658, 0.8658, 0], ["Ge", "4a", 0, 0, 0.25]], "relaxed_in": "r²SCAN", "before_relaxation": {"source": "a calculated one from the Alexandria database", "space_group": "I4/mcm", "cell": {"a": 7.865, "c": 13.504}, "sites": [["La", "4c", 0, 0, 0], ["La", "16l", 0.1628, 0.6628, 0.1376], ["Co", "8h", 0.367, 0.867, 0], ["Ge", "4a", 0, 0, 0.25]]}}, "values": {"formation_energy_eV_per_atom": -0.252, "energy_above_hull_meV_per_atom": 81, "cohesive_energy_eV_per_atom": 4.38, "band_gap_eV": 0.0, "states_at_fermi_level_per_eV_per_atom": 0.66, "unenhanced_sommerfeld_coefficient_mJ_per_K2_per_mol_of_atoms": 1.55, "density_g_per_cm3": 6.93, "volume_Å3_per_atom": 26.49, "magnetic_order": "antiferromagnetic", "kind_of_order_is_decided_in_this_method": true, "net_moment_μB_per_formula_unit": 0.0, "dimensions_of_bonding": 3, "is_polar": false, "nearest_neighbours_Å": {"La–Co": 2.95, "La–Ge": 3.33}, "neighbours": {"La1": "4 Co at 3.10 Å, 2 Ge at 3.34 Å and 8 La at 3.51 Å", "La2": "3 Co (1 at 2.95 and 2 at 3.01 Å), 2 Ge at 3.33 Å and 7 La at 3.51 to 3.94 Å", "Co": "8 La (2 at 2.95, 4 at 3.01 and 2 at 3.10 Å) and 1 Co at 3.02 Å", "Ge": "10 La (8 at 3.33 and 2 at 3.34 Å)"}, "lowest_mixture_of_other_formulas": [{"formula": "La5CoGe2", "space_group": "Pnma", "share_of_atoms": 0.5, "formation_energy_eV_per_atom": -0.605, "structure_is_from": "Alexandria"}, {"formula": "LaCo", "space_group": "P6_3/mmc", "share_of_atoms": 0.292, "formation_energy_eV_per_atom": -0.07, "structure_is_from": "our own calculations"}, {"formula": "La4Co", "space_group": "I4_1/amd", "share_of_atoms": 0.208, "formation_energy_eV_per_atom": -0.05, "structure_is_from": "Alexandria"}], "energy_above_that_mixture_meV_per_atom": 81}, "notes_on_the_results": {"notes": ["The relaxed crystal is itself among the listed phases, one from Alexandria."]}, "run_times": {"relaxation_and_ground_state": ["The learned potential PET-OMat, first guess at the structure, which DFT may not use (16 atoms): 8 s on 4 vCPUs (Intel Xeon).", "r²SCAN single point, 4 runs (16 atoms): from 25 s (75 k-points, light settings) to 83 s (75 k-points, spin-polarised, light settings) on 4 vCPUs (Intel Xeon), summing to 3.4 min.", "r²SCAN single point, 11 runs (spin-polarised): from 18 s (16 atoms, 75 k-points, light settings) to 2.3 min (16 atoms, 245 k-points) on 16 vCPUs (Intel Xeon), summing to 11 min.", "r²SCAN relaxation, 4 runs (spin-polarised, 5 steps): from 24 s to 86 s (both of those: 16 atoms, 5×5×5 k-mesh) on 16 vCPUs, summing to 3.4 min.", "r²SCAN single point with band energies (32 atoms, 128 k-points, bands at 58 k-points, spin-polarised): 5.6 min on 16 vCPUs (Intel Xeon).", "Together these used 5.7 vCPU-hours."]}}